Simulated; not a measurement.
{"formula": "Sc5ZrSn3", "space_group": "P6_3/mcm", "property": "orbital make-up of the electronic states", "method": {"name": "r²SCAN, with Löwdin's projections of the states", "program": "our DFT code", "known_error": "In our tests on 61 crystals, our DFT code and VASP agreed within 0.05 eV on a centre and 1 point on a share nine times in ten, but another choice of orbitals often changes a share by 10 to 60% of itself, and typically moves a centre by 0.1 eV, or by 0.3 for an early metal's d and 0.7 for a metal's p."}, "notes": ["Our DFT code projects the states on free atoms' orbitals, made orthogonal by Löwdin's method, and our own script averages over energy, so counts and shares are approximate.", "A shell's centre is the mean energy of the middle 80% of its filled states, over all its element's atoms, and its marks are the means around their 10% and 90% points. Its count includes its share of the bonds, so a formally empty shell has one too.", "Energies are from the Fermi level, and states are counted down to −17 eV. A shell may have gaps between its marks, so its centre is a mean and needn't be a level. Weight in a distant band can pull a mark far out, and the centre too.", "Densities of states are of both spins, and are converged to about 5%, except beside narrow peaks and in dips. Those at the Fermi level are averaged over about 0.1 eV, so beside a steep edge they take in its tail.", "The rest of the states lies in shells that aren't named, such as most elements' outer s, or in no orbital, as between the atoms. Most metals' empty p shells aren't projected on, so their neighbours' counts and shares take in part of that weight.", "The d shell of Sc is wide enough to take in part of the neighbours' states, so its weight in the filled states and at the Fermi level can be too high.", "These states are calculated without spin–orbit coupling, which would split Sn 5p.", "The remaining notes are on the crystal's structure and ground state.", "r²SCAN can give a metal moments that are too large, or that the real one lacks, and can choose the wrong order."], "structure": {"cell": {"a": 8.721, "c": 6.127}, "sites": [["Sc", "4d", "1/3", "2/3", 0], ["Sc", "6g", 0.3323, 0, 0.25], ["Zr", "2b", 0, 0, 0], ["Sn", "6g", 0.6669, 0, 0.25]], "relaxed_in": "r²SCAN", "starting_structure": "a calculated one from the Alexandria database"}, "values": {"filled_shells": {"Sc 3d": {"electrons_per_atom": 1.9, "centre_eV": -1.55, "lower_mark_eV": -4.6, "upper_mark_eV": -0.2}, "Zr 4d": {"electrons_per_atom": 3.2, "centre_eV": -1.39, "lower_mark_eV": -4.1, "upper_mark_eV": -0.2}, "Sn 5s": {"electrons_per_atom": 1.4, "centre_eV": -7.97, "lower_mark_eV": -8.8, "upper_mark_eV": -6.2}, "Sn 5p": {"electrons_per_atom": 3.3, "centre_eV": -2.68, "lower_mark_eV": -4.2, "upper_mark_eV": -1.5}}, "states_at_the_fermi_level_per_eV_per_atom": 0.63, "mean_states_per_eV_per_atom_in_ranges_from_the_fermi_level": {"−1.5 to 0 eV": 0.6, "−0.3 to 0 eV": 0.71, "0 to 0.3 eV": 0.58, "0 to 1.5 eV": 0.91}, "shares_at_the_fermi_level_percent": {"Sc 3d": 66, "Zr 4d": 21, "Sn 5p": 5, "Sn 5s": 1, "the rest": 8}, "states_at_the_fermi_level_per_eV_per_atom_of_its_element": {"Sc 3d": 0.74, "Zr 4d": 1.18, "Sn 5s": 0.01, "Sn 5p": 0.09}}, "ground_state": {"method": "r²SCAN", "program": "our DFT code", "energy_above_hull_meV_per_atom": 48, "magnetic_order": "ferromagnetic"}, "notes_on_the_results": {"notes": ["Within 1.5 eV of the Fermi level the density of states, per eV and atom and averaged over about 0.1 eV, is highest (1.20) at +1.40 eV. Within 1.5 eV of the Fermi level it is lowest (0.35) at −1.25 eV."]}, "run_times": {"this_property": ["Our DFT code, r²SCAN single point with density of states, 2 runs (18 atoms, 891-point k-mesh for the density of states, spin-polarised): 2.3 min (150 k-points) and 3.7 min (441 k-points) on 16 vCPUs (Intel Xeon)."]}}